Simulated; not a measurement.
{"formula": "NaTl2ScCl6", "space_group": "P2_1/c", "property": "spin–orbit splittings at the band edges", "method": {"name": "r²SCAN with spin–orbit coupling", "program": "dft", "known_error": "In our tests on 11 semiconductors with no atom heavier than tellurium, r²SCAN's split-off energies were typically 5% under the measured ones (in Carrier and Wei, arXiv:cond-mat/0403409), while its gaps are usually too narrow, and its spin splittings have had only one test against measurement (Sakano et al., arXiv:1205.3005)."}, "notes": ["The bands, and so the gap, were made self-consistent with spin–orbit coupling, with no atom moved.", "The crystal has an inversion, which with time reversal keeps every level twofold, so no band's spins are split.", "Coordinates of k are in the reciprocal axes of the conventional cell.", "The remaining notes are on the crystal's structure and ground state.", "The gap of a halide in r²SCAN+rVV10 is typically 25 to 35% too narrow, by our tests."], "values": {"r²SCAN_gap_without_the_coupling_eV": 3.83, "r²SCAN_gap_with_the_coupling_eV": 3.79, "valence_top_at": "near k = (0, 0.33, 0)", "conduction_bottom_at": "zone-boundary point k = (0.5, 0, 0)", "valence_spin_splitting_meV": 0, "valence_spin_splitting_coefficient_α_eV_Å": 0, "conduction_spin_splitting_meV": 0, "conduction_spin_splitting_coefficient_α_eV_Å": 0}, "structure": {"cell": {"a": 7.104, "b": 7.254, "c": 12.409, "beta": 124.57}, "sites": [["Na", "2a", 0, 0, 0], ["Tl", "4e", 0.2372, 0.0523, 0.7495], ["Sc", "2d", 0.5, 0, 0.5], ["Cl", "4e", 0.1831, 0.194, 0.467], ["Cl", "4e", 0.277, 0.7174, 0.4691], ["Cl", "4e", 0.3266, 0.0065, 0.2611]], "relaxed_in": "r²SCAN+rVV10", "starting_structure": "a calculated one from the Alexandria database"}, "ground_state": {"method": "r²SCAN+rVV10", "program": "dft", "energy_above_hull_meV_per_atom": 0, "magnetic_order": "none"}, "notes_on_the_results": {"notes": ["Without the coupling, neither edge is a threefold level that lies clear of the other bands, so no split-off energy is given."]}, "run_times": {"this_property": ["r²SCAN single point (20 atoms, 24 k-points): 17 s on 4 vCPUs (Intel Xeon).", "r²SCAN single point (20 atoms, 72 k-points): 9 s on 16 vCPUs (Intel Xeon).", "r²SCAN single point with band energies, 2 runs (20 atoms, 24 k-points): 11 s (bands at 15 k-points) and 30 s (bands at 53 k-points) on 16 vCPUs (Intel Xeon).", "r²SCAN single point with band energies (20 atoms, 24 k-points, bands at 9 k-points): 20 s on 4 vCPUs (Intel Xeon).", "r²SCAN+SOC single point with band energies (20 atoms, 24 k-points, with a search for the band edges over many further k-points): 30 s on 16 vCPUs (Intel Xeon).", "Together these used 24 vCPU-minutes."]}}